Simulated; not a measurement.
{"formula": "V3OF5", "space_group": "C2/m", "property": "phonon spectrum", "method": {"name": "harmonic phonons by finite displacements in r²SCAN+U", "program": "The DFT code for the forces and phonopy 4.13 for the interpolation, with our own scripts for the force constants and sums", "known_error": "In our tests of r²SCAN on magnetic insulators, mostly with a U, the highest optical frequency at Γ, without any longitudinal shift, was typically 1% from the measured one and at worst 35% (17 crystals), and the entropy, which lacks the spins' part, up to 22% too low (4)."}, "notes": ["The force constants are from frozen waves at 8 distinct wavevectors, on a superlattice that is at least 11 Å across.", "Its magnetic state has less symmetry than its space group, as has any distortion that comes with it, which can split modes, and where it makes two kinds of one named point, the softer is listed.", "The sums over the modes are given whether or not the crystal survives to each temperature, and leave out anharmonicity, thermal expansion and the spins' part.", "An instability between the calculated wavevectors could be missed, as could a weak one to a uniform strain.", "The Debye temperature is that of a Debye spectrum with the same mean frequency, and can lie far from the usual one, which rests on the sound waves.", "The dispersion's lines are in the reciprocal axes of the conventional cell, and run from Γ up to the wave that doubles the primitive cell. A point with * is interpolated, which is least sure for the lowest branches, and can make a real mode imaginary. The moments make some equivalent directions unlike. Each line is only one of those, and its indices don't say which. Without the LO–TO splitting, its longitudinal modes may be too low at ζ = 0, and any interpolated point is less sure.", "Wavevectors q are in the reciprocal axes of the conventional cell.", "The remaining notes are on the crystal's structure and ground state.", "In our tests on five chlorides and bromides, the gap in r²SCAN with a U was up to 1.5 eV too narrow. We have tested no fluoride, whose gap may be several eV too narrow.", "r²SCAN+U can choose the wrong magnetic order, or give one to a crystal that really has none."], "caution": "Some of these results are doubtful; see the notes after them.", "values": {"has_imaginary_modes": false, "highest_frequency_cm-1": 532, "optical_frequencies_at_gamma_cm-1": [64, 120, 135, 140, 142, 148, 162, 166, 177, 183, 185, 188, 196, 204, 220, 229, 237, 245, 257, 258, 259, 284, 291, 317, 330, 333, 340, 341, 357, 357, 365, 380, 386, 391, 400, 403, 406, 417, 425, 435, 437, 437, 442, 461, 461, 471, 484, 509, 510, 524, 525], "frequencies_at_zone_boundary_cm-1": {"q = (0, 0, 1/2)": [66, 73, 94, 102, 104, 121, 122, 128, 150, 151, 176, 190, 192, 195, 204, 209, 214, 221, 221, 227, 228, 232, 263, 273, 278, 302, 313, 327, 338, 345, 347, 348, 351, 364, 373, 378, 388, 393, 400, 403, 415, 423, 430, 431, 443, 448, 455, 456, 487, 496, 503, 513, 525, 525], "q = (1/2, 1/2, 0)": [86, 97, 104, 108, 127, 128, 154, 154, 155, 166, 170, 176, 182, 183, 187, 197, 200, 208, 213, 215, 217, 228, 249, 255, 295, 295, 306, 325, 326, 345, 352, 353, 367, 368, 373, 380, 394, 396, 398, 417, 417, 430, 438, 441, 443, 461, 462, 469, 473, 484, 500, 516, 526, 532], "q = (1, 0, 1/2)": [88, 93, 134, 138, 142, 144, 150, 162, 164, 169, 176, 177, 180, 186, 189, 190, 196, 199, 204, 204, 214, 216, 259, 264, 265, 298, 313, 327, 346, 347, 347, 352, 357, 373, 376, 376, 398, 398, 405, 409, 420, 421, 425, 432, 447, 453, 457, 459, 477, 499, 506, 512, 516, 523], "q = (1, 0, 0)": [94, 96, 116, 120, 124, 131, 137, 137, 138, 148, 157, 173, 189, 191, 198, 198, 201, 203, 217, 227, 230, 234, 237, 270, 285, 297, 302, 328, 332, 334, 343, 356, 373, 377, 378, 379, 399, 404, 406, 412, 424, 432, 437, 438, 453, 453, 457, 465, 467, 477, 507, 512, 521, 524], "q = (1/2, 1/2, 1/2)": [104, 110, 121, 122, 126, 128, 138, 140, 146, 149, 166, 170, 178, 183, 189, 196, 207, 210, 221, 237, 237, 256, 257, 272, 281, 282, 296, 317, 330, 337, 348, 350, 357, 363, 373, 384, 387, 394, 398, 402, 408, 419, 434, 435, 453, 458, 460, 465, 486, 487, 505, 517, 525, 531]}, "dispersion_cm-1": {"(ζ, 0, 0)": {"ζ = 0": [0, 0, 0, 64, 120, 135, 140, 142, 148, 162, 166, 177, 183, 185, 188, 196, 204, 220, 229, 237, 245, 257, 258, 259, 284, 291, 317, 330, 333, 340, 341, 357, 357, 365, 380, 386, 391, 400, 403, 406, 417, 425, 435, 437, 437, 442, 461, 461, 471, 484, 509, 510, 524, 525], "ζ = 1/2*": [63, 75, 100, 104, 127, 129, 136, 144, 160, 162, 164, 177, 185, 186, 193, 196, 201, 207, 211, 215, 219, 222, 275, 277, 286, 293, 312, 316, 340, 344, 348, 348, 355, 376, 380, 390, 397, 407, 413, 417, 420, 421, 433, 444, 445, 446, 456, 459, 467, 485, 497, 515, 518, 531], "ζ = 1": [94, 96, 116, 120, 124, 131, 137, 137, 138, 148, 157, 173, 189, 191, 198, 198, 201, 203, 217, 227, 230, 234, 237, 270, 285, 297, 302, 328, 332, 334, 343, 356, 373, 377, 378, 379, 399, 404, 406, 412, 424, 432, 437, 438, 453, 453, 457, 465, 467, 477, 507, 512, 521, 524]}, "(0, ζ, 0)": {"ζ = 0": [0, 0, 0, 64, 120, 135, 140, 142, 148, 162, 166, 177, 183, 185, 188, 196, 204, 220, 229, 237, 245, 257, 258, 259, 284, 291, 317, 330, 333, 340, 341, 357, 357, 365, 380, 386, 391, 400, 403, 406, 417, 425, 435, 437, 437, 442, 461, 461, 471, 484, 509, 510, 524, 525], "ζ = 1/2*": [51, 81, 108, 125, 129, 138, 145, 149, 150, 156, 158, 163, 169, 192, 195, 202, 206, 209, 212, 216, 231, 246, 251, 274, 279, 294, 303, 317, 324, 338, 351, 358, 362, 366, 380, 386, 392, 395, 402, 409, 418, 420, 437, 443, 446, 457, 462, 471, 473, 484, 512, 518, 523, 524], "ζ = 1": [94, 96, 116, 120, 124, 131, 137, 137, 138, 148, 157, 173, 189, 191, 198, 198, 201, 203, 217, 227, 230, 234, 237, 270, 285, 297, 302, 328, 332, 334, 343, 356, 373, 377, 378, 379, 399, 404, 406, 412, 424, 432, 437, 438, 453, 453, 457, 465, 467, 477, 507, 512, 521, 524]}, "(0, 0, ζ)": {"ζ = 0": [0, 0, 0, 64, 120, 135, 140, 142, 148, 162, 166, 177, 183, 185, 188, 196, 204, 220, 229, 237, 245, 257, 258, 259, 284, 291, 317, 330, 333, 340, 341, 357, 357, 365, 380, 386, 391, 400, 403, 406, 417, 425, 435, 437, 437, 442, 461, 461, 471, 484, 509, 510, 524, 525], "ζ = 1/4*": [35, 52, 82, 83, 101, 124, 128, 132, 145, 171, 173, 188, 190, 191, 196, 198, 207, 208, 223, 234, 242, 250, 263, 264, 274, 304, 315, 330, 336, 336, 340, 355, 357, 365, 378, 382, 393, 395, 400, 403, 415, 423, 432, 435, 442, 443, 456, 460, 481, 488, 509, 512, 522, 526], "ζ = 1/2": [66, 73, 94, 102, 104, 121, 122, 128, 150, 151, 176, 190, 192, 195, 204, 209, 214, 221, 221, 227, 228, 232, 263, 273, 278, 302, 313, 327, 338, 345, 347, 348, 351, 364, 373, 378, 388, 393, 400, 403, 415, 423, 430, 431, 443, 448, 455, 456, 487, 496, 503, 513, 525, 525]}}, "density_of_states": {"bin_width_cm-1": 40, "percent_of_modes": [0, 1, 5, 11, 12, 10, 6, 5, 10, 10, 10, 10, 6, 3]}, "mean_frequency_cm-1": 304, "mean_frequency_by_element_cm-1": {"V": 272, "O": 384, "F": 307}, "debye_temperature_of_the_mean_frequency_K": 583, "widest_gap_cm-1": 0, "zero_point_energy_meV_per_atom": 56.5, "vibrational_free_energy_meV_per_atom": {"50 K": 56, "100 K": 55, "200 K": 46, "298 K": 29, "600 K": -63, "1000 K": -241}, "vibrational_entropy_J_per_K_mol_atoms": {"50 K": 0.9, "100 K": 4.5, "200 K": 13.2, "298 K": 20.7, "600 K": 36.4, "1000 K": 48.7}, "isochoric_heat_capacity_J_per_K_mol_atoms": {"50 K": 2.5, "100 K": 8.4, "200 K": 16.8, "298 K": 20.5, "600 K": 23.7, "1000 K": 24.5}, "isochoric_specific_heat_at_298_K_J_per_g_K": 0.7, "mean_on_site_force_constant_N_per_m": {"V": 266, "O": 151, "F": 125}, "rms_displacement_along_one_axis_at_298_K_Å": {"V": 0.076, "O": 0.087, "F": 0.104}, "rms_displacement_along_one_axis_at_0_K_Å": {"V": 0.04, "O": 0.057, "F": 0.061}, "rms_displacement_by_axis_at_298_K_Å": {"V": {"a": 0.07, "b": 0.085, "c": 0.072}, "O": {"a": 0.078, "b": 0.102, "c": 0.076}, "F": {"a": 0.099, "b": 0.114, "c": 0.104}}}, "structure": {"cell": {"a": 9.179, "b": 6.804, "c": 7.313, "beta": 110.74}, "sites": [["V", "2a", 0, 0, 0], ["V", "2c", 0, 0, 0.5], ["V", "4i", 0.3153, 0, 0.3382], ["V", "4i", 0.3353, 0, 0.8309], ["O", "4i", 0.0964, 0, 0.2937], ["F", "4g", 0, 0.3013, 0], ["F", "4i", 0.2324, 0, 0.0368], ["F", "4i", 0.4457, 0, 0.6336], ["F", "8j", 0.1681, 0.1999, 0.663]], "relaxed_in": "r²SCAN+U (U = 1 eV on V)", "starting_structure": "a calculated one from the Alexandria database"}, "ground_state": {"method": "r²SCAN+U", "program": "dft", "energy_above_hull_meV_per_atom": 31, "magnetic_order": "antiferromagnetic"}, "notes_on_the_results": {"notes": ["With so small a gap the electrons are smeared by 0.15 eV, as a metal's are, which can put some of them across it.", "The band gap in r²SCAN+U is too small for Born charges, so the LO–TO splitting is left out near Γ, and the top of each band of modes may be too low. So may the highest frequency, and any gap between the bands may be too wide or not be real.", "The zone's boundary is listed only where a wave doubles the cell. The softest mode there has 58% of its kinetic energy on V and 39% on F, and moves the atoms mostly along b.", "The spectrum has no gap wider than 6 cm⁻¹.", "The forces are those of its calculated antiferromagnetic order at 0 K."]}, "run_times": {"this_property": ["r²SCAN+U single point, 259 runs (spin-polarised): from 39 s (36 atoms, 128 k-points) to 4.0 min (72 atoms, 64 k-points) on 16 vCPUs (AMD EPYC), summing to 11 h.", "phonopy, phonon spectrum and thermal properties from given force constants (18 atoms): 3 s on 4 vCPUs (AMD EPYC).", "phonopy, phonon density of states from given force constants (18 atoms): 2 s on 4 vCPUs (AMD EPYC).", "phonopy, phonon dispersion from given force constants (18 atoms): 2 s on 4 vCPUs (AMD EPYC).", "Together these used 174 vCPU-hours."]}}